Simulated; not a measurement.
{"material": "amorphous Ge₁₇S₅₀Te₃₃", "nominal_atomic_percent": {"Ge": 17.0, "S": 50.0, "Te": 33.0}, "how_its_cells_were_made": "A learned potential (a NEP) cooled 6 melts of about 100 atoms (starting temperature 1200 K) at 0.7 K/ps, under 0.3 GPa, and another, PET-MAD, annealed them. VASP, in r²SCAN+rVV10 without spin, then relaxed each glass's atoms and volume at 0 K. The melts were cooled under a load, which was chosen to bring six trial glasses near their measured densities. So fast a quench leaves more disorder than a real glass has, and the composition may really crystallise or unmix.", "cell": "Number 3 of 6. One cell's values scatter about the glass's.", "atoms_in_the_cell": {"Ge": 17, "S": 50, "Te": 33}, "structure": {"method": "A learned potential's quench, last relaxed in r²SCAN+rVV10 by our DFT code.", "cubic_cell_side_angstrom": 14.502, "positions_angstrom": {"Ge": [[13.92, 0.71, 11.11], [10.2, 4.67, 3.68], [12.32, 3.75, 11.05], [11.3, 1.8, 5.39], [12.98, 14.23, 13.76], [4.11, 13.03, 8.04], [13.32, 13.58, 5.36], [12.61, 8.94, 13.95], [2.5, 1.31, 9.44], [2.25, 10.7, 8.45], [13.75, 13.75, 2.5], [2.39, 4.18, 8.81], [12.01, 6.6, 1.17], [9.45, 6.04, 10.29], [0.48, 9.0, 11.29], [9.31, 1.38, 7.54], [0.12, 6.15, 10.59]], "S": [[5.49, 8.97, 3.7], [7.96, 4.98, 7.59], [11.96, 6.87, 13.46], [14.21, 1.4, 2.08], [7.96, 4.49, 9.58], [10.61, 3.13, 7.03], [13.22, 7.88, 10.52], [5.45, 13.25, 6.27], [2.18, 2.39, 7.49], [13.41, 1.27, 5.85], [10.55, 3.07, 12.23], [14.12, 4.6, 12.11], [11.45, 10.53, 13.0], [2.25, 8.91, 7.09], [12.46, 8.74, 1.68], [2.02, 12.62, 7.31], [11.5, 5.3, 9.67], [1.97, 7.32, 11.17], [7.13, 1.79, 7.84], [14.27, 1.48, 13.19], [11.19, 2.66, 3.33], [2.98, 6.07, 5.4], [11.07, 0.37, 0.22], [2.44, 4.54, 0.39], [1.65, 7.61, 2.3], [13.23, 12.49, 7.32], [9.79, 0.16, 5.72], [6.92, 6.64, 1.42], [2.61, 3.08, 10.77], [0.42, 5.28, 8.56], [4.39, 11.04, 9.07], [0.22, 9.61, 13.44], [10.04, 0.53, 9.49], [0.8, 10.87, 10.15], [13.83, 12.62, 0.57], [13.11, 2.17, 9.66], [10.02, 5.78, 1.73], [13.51, 5.13, 1.89], [7.28, 12.68, 9.2], [4.43, 0.21, 9.47], [0.64, 13.02, 4.11], [8.83, 12.77, 1.66], [4.16, 5.5, 8.67], [8.09, 4.3, 4.16], [8.7, 6.11, 12.43], [13.33, 9.69, 5.26], [1.13, 14.23, 10.14], [9.28, 7.87, 9.1], [11.86, 13.34, 3.67], [12.66, 13.45, 11.69]], "Te": [[11.01, 2.77, 0.06], [4.92, 3.01, 2.99], [14.13, 6.22, 3.95], [7.39, 1.51, 14.26], [5.47, 9.81, 5.93], [7.16, 7.3, 7.45], [3.17, 0.98, 3.62], [11.0, 11.71, 7.72], [6.94, 6.67, 3.89], [4.95, 12.67, 2.54], [4.78, 7.67, 0.88], [8.24, 10.69, 10.79], [7.9, 0.39, 2.24], [8.0, 11.2, 6.04], [7.24, 10.87, 2.09], [1.69, 6.74, 0.11], [11.69, 5.88, 5.44], [14.46, 8.21, 6.89], [5.05, 5.4, 6.34], [2.99, 11.1, 1.6], [5.3, 12.47, 12.89], [5.89, 8.91, 13.1], [1.91, 0.9, 1.18], [9.24, 9.88, 4.04], [5.9, 1.1, 5.92], [2.69, 11.91, 13.39], [6.43, 6.56, 11.73], [11.28, 9.19, 6.37], [4.9, 0.68, 13.54], [9.16, 9.71, 13.42], [7.89, 0.01, 10.52], [3.11, 5.15, 2.91], [8.66, 12.65, 12.68]]}}, "density": {"method": "The volume that VASP's r²SCAN+rVV10 gave after the learned potential's quench.", "known_error": "It was about 4% under the measured density in 32 chalcogenide glasses and films.", "g_per_cm3": 3.84}, "thermal_conductivity": {"method": "Calculated by the harmonic theory of Allen and Feldman, in r²SCAN+rVV10 without spin, by our plane-wave PAW DFT code. That relaxed the cell's atoms again at its volume, to 0.003 eV/Å, and found its force constants by perturbation theory, at 300 eV and Γ. They were interpolated to 4×4×4 wavevectors. The long-ranged forces of the Born charges are left out in this cell, where the filled and empty levels at that k-point, which may be a defect's, lie within 0.5 eV, and the levels there are smeared by 0.05 eV. A mode's diffusivity sums its couplings to the others by the heat flux, and we gave that sum's delta function a Gaussian's standard deviation of 0.46 meV, which is four spacings of the lower half of the modes. The modes have Bose–Einstein statistics, and the structure is frozen at every temperature. Anharmonicity, the long free paths of sound waves, any electrons' heat and a film's interfaces are left out.", "known_error": "It usually reads low, and it failed its check on changes. For about 35 chalcogenide glasses and films at room temperature, it gave a median of about 0.75 of the measured value, and 0.6 to 1.15 for eight in ten. Most bulk selenides read about 0.7, as did Ge₂Sb₂Te₅, the best-measured film, while one laboratory's films and two Te-rich glasses mostly read high. It followed the changes among bulk Ge–Ga–Se glasses, but among like tellurides it did worse than assuming none. Other temperatures are unchecked, and many such glasses soften or crystallise below 600 K.", "at_300_k_w_per_m_k": 0.144, "along_x_y_and_z_at_300_k_w_per_m_k": [0.148, 0.145, 0.139], "by_temperature_w_per_m_k": {"100 K": 0.125, "150 K": 0.134, "200 K": 0.139, "250 K": 0.142, "300 K": 0.144, "400 K": 0.146, "500 K": 0.146, "600 K": 0.147}}, "run_times": ["r²SCAN+rVV10 relaxation, perturbation theory and Allen–Feldman sums in our DFT code (100 atoms): 758 s on 16 vCPUs (AMD EPYC)."]}